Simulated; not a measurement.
{"formula": "NiInPaS3", "space_group": "Cmcm", "property": "effective masses", "method": {"name": "r²SCAN without spin–orbit coupling or phonons, as the bare bands' conductivity masses, averaged over each edge's carriers at 300 K", "program": "The DFT code and BoltzTraP2 26.3.1"}, "notes": ["A carrier's mass is the harmonic mean over directions.", "The distance to the next band is the least at one k-point, among the states within 0.1 eV of the edge.", "In reality an actinide's 5f bands are much changed by spin–orbit coupling and by correlation, which are left out, so the figures for any edge that is made of them are only a rough guide.", "Coordinates of k are in the reciprocal axes of the conventional cell.", "The remaining notes are on the crystal's structure and ground state.", "Few compounds of Pa have been made, so a missing competing phase is likelier than usual.", "With spin–orbit coupling a gap in r²SCAN is usually too narrow, so it needn't be nearer the real one than the gap without."], "caution": "Some of these results are doubtful; see the notes after them.", "structure": {"cell": {"a": 3.85, "b": 14.111, "c": 10.045}, "sites": [["Ni", "4c", 0, 0.4703, 0.25], ["In", "4c", 0, 0.7474, 0.25], ["Pa", "4a", 0, 0, 0], ["S", "4c", 0, 0.0603, 0.25], ["S", "8f", 0, 0.3761, 0.0688]], "relaxed_in": "r²SCAN", "starting_structure": "a calculated one from the Alexandria database"}, "values": {"electron_mass_mₑ": 7.4, "electron_masses_by_direction_mₑ": {"along a": 3.5, "along c": 13, "along b": 25}, "electron_density_of_states_mass_mₑ": 13, "effective_density_of_conduction_states_at_300_K_per_cm3": 1.2e+21, "conduction_bottom_at": "near k = (0.37, 0.78, 0.08)", "distance_to_the_next_conduction_band_eV": 0.0, "hole_mass_mₑ": 3.3, "hole_masses_by_direction_mₑ": {"along a": 1.6, "along b": 5.2, "along c": 9.1}, "hole_density_of_states_mass_mₑ": 4.9, "effective_density_of_valence_states_at_300_K_per_cm3": 2.7e+20, "valence_top_at": "near k = (0.04, 0, 0)", "distance_to_the_next_valence_band_eV": 0.0}, "ground_state": {"method": "r²SCAN", "program": "dft", "energy_above_hull_meV_per_atom": 36, "magnetic_order": "none"}, "notes_on_the_results": {"notes": ["HSE06 puts the conduction bottom near k = (0.33, 1, 0), so the electrons' masses may differ from these.", "HSE06 puts the valence top at Γ, so the holes' masses may differ from these.", "The gap of these bands, 0.55 eV, is well under HSE06's with spin–orbit coupling, 1.09, so their edges may be other states than the real ones, or have other shapes.", "The remaining notes are on the crystal's structure and ground state.", "At its size, the gap in r²SCAN is typically 20 to 40% too narrow, by our tests, and can be under half the real one."], "on_the_method": {"known_error": "We have no test on bands as narrow as its electrons' and holes', whose masses depend strongly on the functional, and whose real carriers often hop as small polarons."}}, "run_times": {"this_property": ["r²SCAN single point with band energies, 2 runs (12 atoms, 96 k-points): 22 s (bands at 2 k-points) and 30 s (bands at 48 k-points) on 4 vCPUs (Intel Xeon).", "r²SCAN single point with band energies, 5 runs (12 atoms, 96 k-points): from 13 s (bands at 99 k-points) to 93 s (bands at 320 k-points) on 16 vCPUs (Intel Xeon), summing to 2.8 min.", "BoltzTraP2, band interpolation and Boltzmann transport (12 atoms, 11 bands, 615 irreducible k-points): 20 s on 4 vCPUs (AMD EPYC).", "Together these used 50 vCPU-minutes."]}}